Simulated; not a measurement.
{"formula": "Y2MnIr3Ge4", "space_group": "P-4m2", "property": "magnetic ground state among collinear orders", "method": {"name": "r²SCAN", "program": "dft", "known_error": "On metals of V to Ni other than oxides and halides in our tests, it told rightly whether a magnet has a net moment or is an antiferromagnet in 82 of 96, made strong magnets' net moments 14% too large on average, and gave moments to 13 of 22 that have no magnetic order. Its competing phases and elements may have used any of our builds. Put on one zero, their energies agreed within 0.13 meV per atom in nine of ten, but about one magnetic run in fifty ended in another state."}, "notes": ["The moments are spins alone, and a site's is that within a sphere whose radius is about 0.4 of its atom's shortest bond.", "A label such as Ir2 counts that element's sites, in the structure's order.", "The values with spin–orbit coupling rest on a further run, with no atom moved and the spins started along c. All the others leave it out.", "Plain r²SCAN's moments in the antiferromagnetic metals that we tested were about right where the measured ones are large, but 1 to 2 μB too high where those are about 2 μB or less. Plain r²SCAN also gives moments, small or large, to many metals that have no magnetic order."], "caution": "Some of these results are doubtful; see the notes after them.", "structure": {"cell": {"a": 4.137, "c": 10.442}, "sites": [["Y", "2g", 0, 0.5, 0.2542], ["Mn", "1a", 0, 0, 0], ["Ir", "1b", 0.5, 0.5, 0], ["Ir", "2g", 0, 0.5, 0.6277], ["Ge", "1c", 0.5, 0.5, 0.5], ["Ge", "1d", 0, 0, 0.5], ["Ge", "2g", 0, 0.5, 0.8601]], "relaxed_in": "r²SCAN", "starting_structure": "a calculated one from the Alexandria database"}, "values": {"magnetic_order": "antiferromagnetic", "kind_of_order_is_decided_in_this_method": true, "net_moment_μB_per_formula_unit": 0.0, "site_moments_μB": {"Mn": [3.6, -3.6], "Ir2": [0.04, -0.04, 0.0], "Ge3": [0.04, -0.04, 0.0]}, "with_spin_orbit": {"sizes_of_spin_moments_μB": {"Mn": 3.59}}, "without_it_on_the_same_k_points": {"sizes_of_spin_moments_μB": {"Mn": 3.6}}, "list_of_orders": [{"order": "the ground state's order (spins opposed in half of the Mn–Mn pairs at 4.14 Å and none at 10.41 Å)", "energy_meV_per_magnetic_atom": -66}, {"order": "spins opposed in half of the Mn–Mn pairs at 4.14 Å and all at 10.41 Å", "energy_meV_per_magnetic_atom": -63}, {"order": "parallel spins", "energy_meV_per_magnetic_atom": 0}, {"order": "spins opposed in none of the Mn–Mn pairs at 4.14 Å and all at 10.41 Å", "energy_meV_per_magnetic_atom": 6.4}, {"order": "spins opposed in all of the Mn–Mn pairs at 4.14 Å and all at 10.41 Å", "energy_meV_per_magnetic_atom": 96}]}, "ground_state": {"method": "r²SCAN", "program": "dft", "energy_above_hull_meV_per_atom": 43}, "notes_on_the_results": {"notes": ["By their coarse meshes of k-points, the list's energies can be several meV off.", "Spins are opposed in half of the Mn–Mn pairs at 4.14 Å and in all at 5.85 Å. The spins form alternating (100) layers, 4.1 Å apart.", "This is the lowest state found from six collinear starts. The list's distances and energies, per Mn, are from rougher runs with fewer k-points, on the structure relaxed from parallel spins. With the two compared states relaxed and with the full k-points, this state lies 70 meV per Mn below parallel spins. The list leaves out further states, from +103 up."]}}